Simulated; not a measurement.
{"formula": "Na3Y2ScS6", "space_group": "C2/m", "property": "band gap", "method": {"name": "HSE06, without phonons or spin–orbit coupling, but for the values that name the coupling", "program": "dft", "known_error": "In our tests on 150 semiconductors to which it gave 1 to 4 eV, HSE06 missed the measured gap by 0.3 eV on average, and was up to about 1 eV too narrow in ionic ones."}, "notes": ["HSE06's band edges were sought on its k-mesh, at points where the ground state's bands lie at or near their edges, and where its own levels pointed to a narrower gap. So a place that symmetry doesn't fix is usually taken from those bands, and is only rough.", "Coordinates of k are in the reciprocal axes of the conventional cell."], "values": {"band_gap_eV": 3.08, "gap_type": "indirect", "valence_top_at": "Γ", "conduction_bottom_at": "zone-boundary point k = (0, 1, 0)", "least_direct_gap_eV": 3.49, "least_direct_gap_at": "near k = (0, 0.82, 0)", "band_gap_with_spin_orbit_eV": 3.05}, "structure": {"cell": {"a": 6.766, "b": 11.721, "c": 6.98, "beta": 108.88}, "sites": [["Na", "2a", 0, 0, 0], ["Na", "4g", 0, 0.3329, 0], ["Y", "4h", 0, 0.1666, 0.5], ["Sc", "2d", 0, 0.5, 0.5], ["S", "4i", 0.2539, 0, 0.7236], ["S", "8j", 0.2355, 0.3394, 0.7249]], "relaxed_in": "r²SCAN", "starting_structure": "a calculated one from the Alexandria database"}, "ground_state": {"method": "r²SCAN", "program": "dft", "energy_above_hull_meV_per_atom": 8, "band_gap_eV": 2.45, "magnetic_order": "none"}, "notes_on_the_results": {"notes": ["The gap with spin–orbit coupling is HSE06's, less the 0.03 eV that the coupling takes from the gap in r²SCAN on this structure."]}, "run_times": {"this_property": ["HSE06 single point with band energies (12 atoms, 36 k-points, bands at 4 k-points): 24 s on 16 vCPUs (Intel Xeon).", "r²SCAN+SOC single point with band energies (12 atoms, 36 k-points, with a search for the band edges over many further k-points): 12 s on 16 vCPUs (Intel Xeon).", "Together these used 9.6 vCPU-minutes.", "Of these, the runs added for a study of the band edges with spin–orbit coupling (methods run: r²SCAN+SOC) used 3.2 vCPU-minutes.", "A calculation may also rest on runs that weren't added for it."]}}